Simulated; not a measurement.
{"formula": "InAl7N8", "space_group": "Cm", "property": "a dopant's or impurity's charge states, levels and formation energy", "of": {"defect": "O on N's site", "site": ["N", "4b", 0.0273, 0.2674, 0.1858]}, "series": ["Guests on N's site in InAl7N8 (Cm)", "O on N's site in different crystals"], "results": {"r²SCAN": {"method": {"name": "r²SCAN supercell at one k-point, searched from several starting structures in PBEsol, corrected for its size, and set against HSE06's band edges, with the energies of the states that are stable or nearly so from a larger supercell of 128 atoms", "program": "VASP 6.6.1 for the supercells and the alignment of the band edges, and our DFT code for the host's permittivities, gap in HSE06 and competing phases, with our own scripts for the search, the relaxations and the size correction", "known_error": "As it's run here, 16 levels of single donors were 0.12 eV from measured ones on average, or 39% of their mean depth. It gave no value for 4 more, which may be the harder ones. The tests of the method as it's run here weren't blind: the calculation, and our rules for which values count, were refined after results on those cases had been seen, though nothing was fitted to them. With earlier builds and no larger supercell, a blind test missed our pass mark on 20 donors, whose depths were 0.15 eV from measured ones on average (75% of the mean depth). Formation energies were checked only for 8 interstitial 3d metals in Si, and were 0.43 eV (16%) from measured ones on average, and mostly too low.", "formation_energies": "They are VASP's, all lowered by 0.04 eV, which is our DFT code's difference from it on single points at a charge of +1, each with its own elements. That is because VASP's PAW files here are lighter."}, "values": {"host_band_gap_in_HSE06_eV": 4.53, "stable_charges": [1, 0], "further_charges_may_be_stable": true, "transition_levels": [{"charges": "+1/0", "above_valence_band_eV": null, "below_conduction_band_eV": null}], "formation_energy_with_fermi_level_at_valence_band_top_eV": {"+1": -1.74, "0": null, "-1": 6.87}, "formation_energy_with_fermi_level_in_mid_gap_eV": 0.53, "growth_for_these_energies": {"chemical_potentials_from_elements_at_0_K_eV": {"O": -3.47, "N": -0.2}, "in_equilibrium_with": ["the phases into which the crystal would decompose, in its place", "elemental In", "solid InN from the Materials Project", "solid AlN from the Materials Project", "solid Al₂O₃ from the Materials Project"]}, "unpaired_electrons": {"+1": 0, "0": 1}}, "bader_charges": {"method": "Bader's partition of r²SCAN's density in our DFT code, on VASP's structures and spins, in units of e. They are usually much smaller than formal charges.", "by_the_cell's_charge": {"+1": {"guest": -1.69, "atom_that_it_replaces": -2.27, "nearest_neighbours": [{"element": "In", "count": 1, "mean_charge": 1.58, "in_the_perfect_crystal": 1.54}, {"element": "Al", "count": 3, "mean_charge": 2.51, "in_the_perfect_crystal": 2.5}]}}}, "second_code": {"method": "Our DFT code repeated the stable states in r²SCAN as single points on VASP's structures and spins, with its own PAW files and its own energies of the elements. It then searched each for a lower electronic state, with the spin free and the atoms held. The structures, the band edges, any change in a larger supercell and any hydrogen-like estimate are taken from the first calculation, so those aren't checked. For a localised carrier only the closed shell at its structure was repeated, since its energy is taken from that.", "formation_energy_from_the_elements_in_mid_gap": {"VASP_eV": -2.7, "dft_eV": -2.75, "difference_as_percent": -1.7}, "search_by_charge": {"+1": "It found no state more than 0.05 eV lower."}}}, "HSE06": {"method": {"name": "HSE06 supercell at one k-point, with the atoms relaxed from where r²SCAN left them after a search in PBEsol, and corrected for its size, with r²SCAN's changes of energy in a larger supercell of 128 atoms", "program": "Our DFT code, after the semilocal runs in VASP 6.6.1, with our own scripts for the search, the relaxations and the size correction", "known_error": "As it's run here, 19 levels of single donors were 0.10 eV from measured ones on average, or 32% of their mean depth. It gave no value for 1 more, which may be the harder ones. The tests of the method as it's run here weren't blind: the calculation, and our rules for which values count, were refined after results on those cases had been seen, though nothing was fitted to them. With an earlier build of VASP, no larger supercell and the atoms held, a blind test missed our pass mark on 20 donors, whose depths were 0.13 eV from measured ones on average (59% of the mean depth)."}, "values": {"host_band_gap_eV": 4.54, "stable_charges": [1, 0, -1], "further_charges_may_be_stable": true, "transition_levels": [{"charges": "+1/0", "above_valence_band_eV": 4.22, "below_conduction_band_eV": 0.32}, {"charges": "0/-1", "above_valence_band_eV": 4.28, "below_conduction_band_eV": 0.26}]}}, "DD-RSH-CAM": {"method": {"name": "DD-RSH-CAM supercell at one k-point, with the atoms relaxed from where r²SCAN left them after a search in PBEsol, and corrected for its size, with r²SCAN's changes of energy in a larger supercell of 128 atoms", "program": "Our DFT code, after the semilocal runs in VASP 6.6.1, with our own scripts for the search, the relaxations and the size correction", "known_error": "As it's run here, 20 levels of single donors were 0.15 eV from measured ones on average, or 50% of their mean depth, and mostly too deep. The tests of the method as it's run here weren't blind: the calculation, and our rules for which values count, were refined after results on those cases had been seen, though nothing was fitted to them. With an earlier build of VASP, no larger supercell and the atoms held, a blind test missed our pass mark on 17 donors, whose depths were 0.19 eV from measured ones on average (79% of the mean depth)."}, "values": {"host_band_gap_eV": 5.22, "stable_charges": [1, 0, -1], "further_charges_may_be_stable": true, "transition_levels": [{"charges": "+1/0", "above_valence_band_eV": 4.74, "below_conduction_band_eV": 0.47}, {"charges": "0/-1", "above_valence_band_eV": 4.85, "below_conduction_band_eV": 0.36}], "capture_of_a_carrier": {"charge_before": 0, "captures": "hole", "zero_phonon_line_eV": 4.74, "relaxation_energy_eV": 1.1, "mean_phonon_energy_meV": 68, "huang_rhys_factor": 16.3, "classical_barrier_to_nonradiative_capture_eV": 3.0, "emission_peak_if_radiative_eV": 3.64, "emission_width_at_300_K_eV": 0.69}}}}, "formation_energy_from_the_elements_in_mid_gap": {"about": "The guest comes from its element at 0 K, and any atom that it replaces returns to its own, so no compound limits their chemical potentials. The Fermi level is in the middle of HSE06's gap, and each method has its own lowest charge there. The elements have r²SCAN's structures and magnetic orders in each method, but for weak moments and moves worth under 0.05 eV, and any change that r²SCAN found in a larger supercell is added in each. Unless it's noted otherwise, the r²SCAN and rev-vdW-DF2 values are VASP's, shifted by our DFT code's difference from it on single points in r²SCAN. The HSE06 value comes from the same code and supercells as its levels, with no dispersion forces. The rev-vdW-DF2 value comes from single points in VASP on r²SCAN's structures and spins, at each charge within 0.5 eV of the lowest in r²SCAN. HSE06's and rev-vdW-DF2's formation energies haven't been checked against measurements.", "r²SCAN": {"program": "VASP, shifted towards our DFT code", "charge": 1, "energy_eV": -2.75}, "HSE06": {"program": "our DFT code", "charge": 1, "energy_eV": -2.63, "by_charge_with_fermi_level_at_valence_band_top_eV": {"+1": -4.91, "0": -0.69, "−1": 3.59}}, "rev-vdW-DF2": {"program": "VASP, shifted towards our DFT code", "charge": 1, "energy_eV": -2.71}, "agreement": {"on_the_sign": "they agree", "spread_eV": 0.12, "spread_as_percent_of_the_mean_size": 4}}, "explaining_quantities": {"about": "These are for the first supercell, and the charges that came out stable, except those whose energy is only an estimate. Each functional relaxes from the last one's structure, and stops once it's predicted to gain under 8 meV more (16 in r²SCAN, after its first step), so distances may be a few hundredths of an Å off its own minimum, or still the last one's. One k-point can split bonds that should be equal, by as much as 6% for a soft centre in a narrow gap, and so a splitting of that size doesn't show a real distortion. A guest's move off its site may be false too. Orbitals are Kohn–Sham ones at the supercell's one k-point, which misses the band edges, and count from that functional's own valence-band top with no correction for the cell's charge, so they aren't transition levels. The nearest atoms needn't all be bonded.", "host_band_edges_on_r²SCAN's_structure_with_the_mean_potentials_aligned": {"r²SCAN": {"valence_band_top_eV": 0.0, "conduction_band_bottom_eV": 3.81}, "HSE06": {"valence_band_top_eV": -0.63, "conduction_band_bottom_eV": 3.9}}, "host_static_permittivity_in_r²SCAN_principal_values": [8.3, 8.3, 9.5], "r²SCAN": {"moments_and_shares": "within VASP's atomic spheres", "nearest_atoms_of_the_replaced_atom_Å": {"Al": [1.86, 1.87, 1.88], "In": [2.08]}, "by_charge": {"+1": {"no_atom_moved_in_this_functional": true, "nearest_atoms_Å": {"Al": [1.9, 1.92, 1.93], "In": [2.17]}, "guest_off_its_site_Å": 0.02, "largest_move_of_a_host_atom_Å": 0.07, "the_cell's_moment_μB": 0, "highest_filled_orbital": {"eV": -0.16, "percent_on_the_guest": 0}, "lowest_empty_orbital": {"eV": 4.31, "percent_on_the_guest": 8}}, "0": {"is_settled": false, "nearest_atoms_Å": {"Al": [1.83, 1.84, 1.92], "In": [2.32]}, "guest_off_its_site_Å": 0.31, "largest_move_of_a_host_atom_Å": 0.13, "percent_of_the_trapped_carrier_on_the_guest": 17}}}, "HSE06": {"moments_and_shares": "Hirshfeld's and Voronoi's, in our DFT code", "nearest_atoms_of_the_replaced_atom_Å": {"Al": [1.86, 1.87, 1.88], "In": [2.08]}, "by_charge": {"+1": {"no_atom_moved_in_this_functional": true, "nearest_atoms_Å": {"Al": [1.9, 1.92, 1.93], "In": [2.16]}, "guest_off_its_site_Å": 0.02, "largest_move_of_a_host_atom_Å": 0.07, "the_cell's_moment_μB": 0, "highest_filled_orbital": {"eV": -0.17, "percent_on_the_guest": 0}, "lowest_empty_orbital": {"eV": 5.11, "percent_on_the_guest": 8}}, "0": {"nearest_atoms_Å": {"Al": [1.83, 1.84, 1.93], "In": [2.29]}, "guest_off_its_site_Å": 0.28, "largest_move_of_a_host_atom_Å": 0.12, "the_cell's_moment_μB": 1, "moment_on_the_guest_μB": 0.13, "highest_filled_orbital": {"eV": 3.53, "percent_on_the_guest": 14}, "lowest_empty_orbital": {"eV": 4.98, "percent_on_the_guest": 11}}, "-1": {"nearest_atoms_Å": {"Al": [1.76, 1.81, 1.94], "In": [2.49]}, "guest_off_its_site_Å": 0.57, "largest_move_of_a_host_atom_Å": 0.26, "the_cell's_moment_μB": 0, "highest_filled_orbital": {"eV": 3.03, "percent_on_the_guest": 14}, "lowest_empty_orbital": {"eV": 5.54, "percent_on_the_guest": 2}}}}, "DD-RSH-CAM": {"moments_and_shares": "Hirshfeld's and Voronoi's, in our DFT code", "nearest_atoms_of_the_replaced_atom_Å": {"Al": [1.86, 1.87, 1.88], "In": [2.08]}, "by_charge": {"+1": {"no_atom_moved_in_this_functional": true, "nearest_atoms_Å": {"Al": [1.9, 1.92, 1.93], "In": [2.16]}, "guest_off_its_site_Å": 0.02, "largest_move_of_a_host_atom_Å": 0.07, "the_cell's_moment_μB": 0, "highest_filled_orbital": {"eV": -0.17, "percent_on_the_guest": 0}, "lowest_empty_orbital": {"eV": 5.91, "percent_on_the_guest": 8}}, "0": {"nearest_atoms_Å": {"Al": [1.83, 1.83, 1.93], "In": [2.29]}, "guest_off_its_site_Å": 0.28, "largest_move_of_a_host_atom_Å": 0.11, "the_cell's_moment_μB": 1, "moment_on_the_guest_μB": 0.14, "highest_filled_orbital": {"eV": 3.64, "percent_on_the_guest": 13}, "lowest_empty_orbital": {"eV": 5.8, "percent_on_the_guest": 10}}, "-1": {"nearest_atoms_Å": {"Al": [1.75, 1.8, 1.93], "In": [2.48]}, "guest_off_its_site_Å": 0.55, "largest_move_of_a_host_atom_Å": 0.25, "the_cell's_moment_μB": 0, "highest_filled_orbital": {"eV": 3.25, "percent_on_the_guest": 13}, "lowest_empty_orbital": {"eV": 6.32, "percent_on_the_guest": 2}}}}}, "structure": {"host": {"relaxed_in": "r²SCAN", "relaxed_by": "our DFT code", "cell": {"a": 10.17, "b": 6.315, "c": 7.464, "beta": 132.77}, "sites": [["In", "2a", 0, 0, 0], ["Al", "2a", 0.0872, 0, 0.6678], ["Al", "2a", 0.5008, 0, 0.0076], ["Al", "2a", 0.5767, 0, 0.6676], ["Al", "4b", 0.2497, 0.2528, 0.5039], ["Al", "4b", 0.3373, 0.2498, 0.1753], ["N", "2a", 0.2086, 0, 0.0022], ["N", "2a", 0.277, 0, 0.6695], ["N", "2a", 0.6919, 0, 0.0059], ["N", "2a", 0.7506, 0, 0.6437], ["N", "4b", 0.0273, 0.2674, 0.1858], ["N", "4b", 0.439, 0.2528, 0.5054]], "starting_structure": "an ordered model of a disordered alloy, made by putting other elements into a structure from the Materials Project or the Crystallography Open Database and relaxing it with the learned potential PET-OMat"}, "defect_in_r²SCAN": {"supercell_vectors_Å": [[-5.07, 6.315, 5.478], [5.07, 6.315, -5.478], [-5.1, 6.315, -5.481]], "the_16_nearest_atoms_from_the_guest_by_charge_Å": {"+1": [["Al", 0.68, -0.1, 1.77], ["Al", 0.66, 1.5, -1.01], ["Al", -1.92, -0.12, -0.06], ["In", 0.71, -1.75, -1.06], ["N", -2.26, 1.45, -1.01], ["N", -0.04, 1.45, 2.47], ["N", 0.02, 2.91, 0.0], ["N", -2.49, -0.14, 1.74], ["N", 2.57, -0.1, 1.73], ["N", 2.58, 1.44, -0.98], ["N", 0.1, -1.69, 2.62], ["N", -2.46, -1.69, -0.99], ["N", 0.09, 1.45, -2.83], ["Al", 3.25, -0.12, -0.06], ["N", 0.01, -3.37, 0.0], ["N", 2.79, -1.69, -1.0]], "0, not settled": [["Al", -1.8, -0.25, -0.22], ["Al", 0.83, -0.23, 1.63], ["Al", 0.83, 1.27, -1.17], ["In", 0.92, -1.73, -1.23], ["N", 0.14, 1.33, 2.36], ["N", 0.2, 2.75, -0.19], ["N", -2.13, 1.31, -1.2], ["N", -2.35, -0.28, 1.59], ["N", 0.27, -1.83, 2.47], ["N", 2.73, -0.24, 1.56], ["N", -2.32, -1.83, -1.16], ["N", 0.25, 1.32, -3.01], ["N", 2.79, 1.32, -1.16], ["Al", -1.75, 1.32, 2.47], ["Al", -1.69, 2.88, -0.25], ["Al", 0.84, 2.87, 1.56]]}}}, "notes": {"on all the methods": ["Charges from +1 to −1 were calculated, in a supercell of 64 atoms whose images lie 9.8 Å apart. There, at one mean-value k-point, away from Γ, VASP relaxed 57 defect structures with PBEsol, and then, with r²SCAN, the best at each charge that the defect held. A relaxation stops, often at its first step in the second functional, once it is predicted to gain under 4 meV more in the first or 8 meV in the second (16 after its first step), and that gain is counted. One that runs out of steps may have up to 50 meV left. The size correction (after Kumagai and Oba) uses a static permittivity of 8.3 to 9.5 by axis. Of the structures in PBEsol, 12 began from random distortions on the reported site, at charges of +1, 0 and −1. Where PBEsol left other forms near the best there, the lowest few were relaxed in r²SCAN too. Last, two in PBEsol began from the best structure of a nearby charge. That stage found no clearly lower state that is counted. Each of three sites of N had its own search through the charges. The numbers here are for the site N5, on which the defect costs least in r²SCAN, to within 0.05 eV, at a charge of 0. Of the six sites that N has, only three were calculated.", "The levels on the other sites are only for information, and are from r²SCAN's energies in the first supercell, counted from HSE06's valence-band top. On N2 it costs 0.32 eV more in mid-gap, and has (+1/0) shallow, about 0.054 eV from the conduction-band bottom by a hydrogen-like model. On N3 it costs 0.33 eV more in mid-gap, and has (+1/0) shallow, about 0.054 eV from the conduction-band bottom by a hydrogen-like model.", "Only the nearest neighbours are listed, so longer bonds may be left out.", "An element's sites are numbered in the order in which the structure lists them.", "Every value leaves out spin–orbit coupling, which in r²SCAN hardly changes the host's gap.", "The host was relaxed with its symmetry kept. On a coarser k-mesh that both codes took, VASP's gap with the supercell's PAW files differs from our DFT code's in HSE06 by −0.011 eV (−0.2%), and in DD-RSH-CAM by −0.041 eV (−0.8%). The conduction-band bottom is set by our DFT code's gap, so depths below it from VASP's cells would change by as much against VASP's own.", "DD-RSH-CAM's share of exact exchange comes from the electronic permittivity in r²SCAN, and wasn't made self-consistent. Fitted to the screening in the random-phase approximation on r²SCAN's bands, its inverse range is 1.43 Å⁻¹.", "The search can still miss a lower structure. In 91 settled defects of a random sample, twelve further random starting structures at each charge that they held lowered the least energy at some Fermi level by over 0.1 eV in 11, in r²SCAN's first supercell. The median of those falls was 0.4 eV (17% of the gap), and the largest 1.9 eV. Counting unstable charges too, 27 of 424 states fell by over 0.1 eV. This record's values include no such further random structures.", "To scale any error here, 0.1 eV is 2.2% of this crystal's gap in HSE06. The tests and other runs of ours that the methods' notes cite mostly used earlier builds of the programs."], "on r²SCAN": ["Aligned by the mean electrostatic potential, HSE06's valence-band top lies 0.63 eV below r²SCAN's, and its conduction-band bottom 0.09 eV above r²SCAN's, whose gap is 3.81 eV with the supercell's settings. Unless it is said below, a deep level stays put while those edges move, so its depth changes by that edge's shift.", "With r²SCAN, VASP also relaxed the states that are stable or nearly so in a larger supercell, of 128 atoms whose images lie 12.0 Å apart, and corrected them likewise. That changed their energies by +0.03 eV at +1, −0.01 eV at 0 with the electron trapped and +0.05 eV at −1. The results include those changes, while the structures and the relaxation that follows a capture are the first cell's. Any other charge takes the change of the nearest one that was repeated without a trapped carrier. Counting from the valence-band top, the first cell alone gave (+1/0) at 3.85 eV. Not all of that is settled.", "It isn't known whether the defect can turn negative.", "At a charge of +1, it has 3 Al at 1.92 Å and 1 In at 2.17 Å, where N had 3 Al at 1.87 Å and 1 In at 2.08 Å. At a charge of 0 the defect has the localised electron. 34% of its orbital is on one In, with 17% on one O and 23% in all on two N nearby. The In's 3 bonds to N, of 2.06 to 2.09 Å, lengthen by 0.06 Å, and its bond to O, of 2.17 Å, lengthens by 0.15 Å.", "At a charge of −1 it or the atoms near it can rearrange, but the best such structure that was found misses being stable by 0.28 eV where it comes nearest: it has 3 Al at 1.77 to 1.94 Å, where N had 3 Al at 1.87 Å and 1 In at 2.08 Å (of which 1 In is now 2.47 Å away), and lies 0.6 Å off the site.", "By these energies the crystal can't form from N₂ at 1000 K and 1 bar (−1.03 eV for N), so, of the growths that its competing phases allow, the one that needs the least of that gas is taken, whether or not it is the best. These energies put the crystal 45 meV per atom above its competing phases of other formulas, so it is taken as level with them, which narrows the chemical potentials' range or fixes them.", "The following capture's numbers are only for information, and aren't settled, since the energy of one of its two charges isn't. At a charge of 0 the defect can capture a hole from the valence-band top, which frees 3.80 eV. The atoms then move, by 2.5 amu^½ Å in mass-weighted distance, and give 1.12 eV to phonons, so the emission peaks at 2.68 eV. Of that relaxation, 0.22 eV is the correction for the cell's size, mostly for the ions' polarisation beyond it. The motion and its forces are only those within the cell. By the forces that set off that motion, the phonons' mean energy is 65 meV, and so the Huang–Rhys factor is 17. That makes the band 0.64 eV wide at half its height in the cold, and 0.69 eV at 300 K. The two states' parabolas cross 1.6 eV up, which is the classical barrier to capture without light. Any error in HSE06's gap passes into these energies.", "At a charge of 0 the electron is loosely trapped. In our tests such ones came out up to 1.1 eV deeper than in HSE06, so that charge's energy and levels aren't settled.", "These numbers aren't settled, and are only for information. With the Fermi level at the valence-band top, the formation energy came out at 2.06 eV at a charge of 0. A localised carrier's energy is from an orbital of the distorted cell without it, and moves with its band edge from r²SCAN to HSE06. Counted from the valence-band top, the runs put the level (+1/0) at 3.80 eV.", "With the Fermi level less than 1.74 eV above the valence-band top its energy is below zero, so it would form until it had pushed the Fermi level back.", "HSE06 often makes so wide a gap too narrow, by a few tenths of an eV or, in the widest, by over 2 eV, so levels may lie further from one edge or both than is given, and one just inside the true gap may be missed. The edges' error also passes into the formation energies of charged states, and of those with a shallow or localised carrier.", "The chemical potentials rest on energies at 0 K in r²SCAN, by our DFT code, of the elements, the host and any competing phases, each relaxed within its symmetry and searched for lower magnetic states in small cells. Those phases were picked from lists of known and predicted crystals by earlier calculations and learned potentials' estimates, so one may have been missed. Unmeasured cells that seem to be only the host with a little of the guest weren't counted."], "on HSE06": ["Our DFT code then relaxed the perfect cell and four of the defect's structures in HSE06, on the same lattice. The perfect cell's atoms moved by up to 0.01 Å, which gained 0.01 eV, and the defect's structures were given the same moves beforehand. The valence-band top and the gap of 4.54 eV are HSE06's by our DFT code for the crystal's own cell, whose atoms were relaxed likewise, but on a k-mesh and with its symmetry kept. That widened the gap by 0.01 eV.", "At each structure's end our DFT code searched for a lower electronic state, with the net spin free. The atoms were held in that search, so it can miss a state that is lower only once they have moved. For the states that count it found none more than 0.03 eV lower.", "With r²SCAN, VASP also relaxed the states that are stable or nearly so in a larger supercell, of 128 atoms whose images lie 12.0 Å apart, and corrected them likewise. That changed their energies by +0.03 eV at +1, −0.01 eV at 0 and +0.05 eV at −1. HSE06 wasn't run in that cell, and its energies at those charges are given the same changes. Any other charge takes the change of the nearest one that was repeated without a trapped carrier. Where its own electron is spread and not trapped, that state takes the change of the one without it.", "Counting from the valence-band top, the study from r²SCAN's energies, in HSE06's gap of 4.53 eV on r²SCAN's structure, has (+1/0) at 3.80 eV. That study's energy at a charge of 0 isn't plain r²SCAN's, whose self-interaction tends to spread a carrier. The trapped electron's energy is taken from its orbital, as calculated in the same structure without that carrier. Not all of that study's levels are settled.", "At a charge of +1, it has 3 Al at 1.90 to 1.93 Å and 1 In at 2.16 Å, where N had 3 Al at 1.87 Å and 1 In at 2.07 Å. At a charge of 0, with one unpaired electron and 39% of the atoms' spin on one In and one O, it has 3 Al at 1.83 to 1.93 Å and 1 In at 2.29 Å, where N had 3 Al at 1.87 Å and 1 In at 2.07 Å, and lies 0.3 Å off the site. At a charge of −1, it has 3 Al at 1.76 to 1.94 Å, where N had 3 Al at 1.87 Å and 1 In at 2.07 Å (of which 1 In is now 2.49 Å away), and lies 0.6 Å off the site.", "The defect's own relaxation in HSE06 gained 0.00 eV at +1, 0.01 eV at 0 and 0.01 eV at −1. With self-interaction taken out, the study in r²SCAN traps an electron 0.73 eV from the conduction-band bottom, at a charge of 0. Methods can differ by half an eV or more on such a carrier, even on one structure.", "Of that relaxation, 0.23 eV is the correction for the cell's size, mostly for the ions' polarisation beyond it. The motion and its forces are only those within the cell. By the forces that set off that motion, the phonons' mean energy is 67 meV, and so the Huang–Rhys factor is 16. That makes the band 0.62 eV wide at half its height in the cold, and 0.67 eV at 300 K. The two states' parabolas cross 2.4 eV up, which is the classical barrier to capture without light. Any error in HSE06's gap passes into these energies. Stiff modes rule the phonons' mean energy, so the Huang–Rhys factor is a lower bound. This hybrid's light, as it's calculated here, wasn't checked against measurement.", "No starting structure put a second electron into the first one's distortion, so a state with two may lie lower than any here, which would deepen its level or add one.", "The charge 0 is stable by only 0.03 eV, which is within this method's error, so it may not be stable at all. HSE06 often makes so wide a gap too narrow, by a few tenths of an eV or, in the widest, by over 2 eV, so levels may lie further from one edge or both than is given, and one just inside the true gap may be missed."], "on DD-RSH-CAM": ["Our DFT code then relaxed the perfect cell and four of the defect's structures in DD-RSH-CAM, on the same lattice. The perfect cell's atoms moved by up to 0.01 Å, which gained 0.01 eV, and the defect's structures were given the same moves beforehand. The valence-band top and the gap of 5.22 eV are DD-RSH-CAM's by our DFT code for the crystal's own cell, whose atoms were relaxed likewise, but on a k-mesh and with its symmetry kept. That widened the gap by 0.01 eV. DD-RSH-CAM's share of exact exchange falls from 100% at short range to 22% at long range, which is the inverse of the crystal's electronic permittivity, and is half way between at 0.3 Å.", "At each structure's end our DFT code searched for a lower electronic state, with the net spin free. The atoms were held in that search, so it can miss a state that is lower only once they have moved. For the states that count it found none more than 0.03 eV lower.", "With r²SCAN, VASP also relaxed the states that are stable or nearly so in a larger supercell, of 128 atoms whose images lie 12.0 Å apart, and corrected them likewise. That changed their energies by +0.03 eV at +1, −0.01 eV at 0 and +0.05 eV at −1. DD-RSH-CAM wasn't run in that cell, and its energies at those charges are given the same changes. Any other charge takes the change of the nearest one that was repeated without a trapped carrier. Where its own electron is spread and not trapped, that state takes the change of the one without it.", "As the Fermi level rises through the gap, the defect's charge goes from +1 to 0, then −1. (+1/0) lies 4.74 eV above the valence-band top and 0.47 eV below the conduction-band bottom. (0/−1) lies 4.85 eV above the valence-band top and 0.36 eV below the conduction-band bottom.", "Counting from the valence-band top, the study from r²SCAN's energies, in HSE06's gap of 4.5 eV, has (+1/0) at 3.80 eV. That puts (+1/0) 0.73 eV below HSE06's conduction-band bottom. That study's energy at a charge of 0 isn't plain r²SCAN's, whose self-interaction tends to spread a carrier. The trapped electron's energy is taken from its orbital, as calculated in the same structure without that carrier. Not all of that study's levels are settled.", "At a charge of +1, it has 3 Al at 1.90 to 1.93 Å and 1 In at 2.16 Å, where N had 3 Al at 1.87 Å and 1 In at 2.07 Å. At a charge of 0, with one unpaired electron and 49% of the atoms' spin on one In, one O and one N, it has 3 Al at 1.83 to 1.93 Å and 1 In at 2.29 Å, where N had 3 Al at 1.87 Å and 1 In at 2.07 Å, and lies 0.3 Å off the site. At a charge of −1, it has 3 Al at 1.75 to 1.93 Å, where N had 3 Al at 1.87 Å and 1 In at 2.07 Å (of which 1 In is now 2.48 Å away), and lies 0.5 Å off the site.", "The defect's own relaxation in DD-RSH-CAM gained 0.00 eV at +1, 0.01 eV at 0 and 0.02 eV at −1. With self-interaction taken out, the study in r²SCAN traps an electron 0.73 eV from the conduction-band bottom, at a charge of 0. Methods can differ by half an eV or more on such a carrier, even on one structure.", "At a charge of 0 the defect can capture a hole from the valence-band top, which frees 4.74 eV. The atoms then move, by 2.3 amu^½ Å in mass-weighted distance, and give 1.10 eV to phonons, so the emission peaks at 3.64 eV. Of that relaxation, 0.23 eV is the correction for the cell's size, mostly for the ions' polarisation beyond it. The motion and its forces are only those within the cell. By the forces that set off that motion, the phonons' mean energy is 68 meV, and so the Huang–Rhys factor is 16. That makes the band 0.64 eV wide at half its height in the cold, and 0.69 eV at 300 K. The two states' parabolas cross 3.0 eV up, which is the classical barrier to capture without light. Any error in DD-RSH-CAM's gap passes into these energies. Stiff modes rule the phonons' mean energy, so the Huang–Rhys factor is a lower bound. This hybrid's light, as it's calculated here, wasn't checked against measurement.", "No starting structure put a second electron into the first one's distortion, so a state with two may lie lower than any here, which would deepen its level or add one.", "The charge 0 is stable by only 0.05 eV, which is within this method's error, so it may not be stable at all."]}, "run_times": ["HSE06 single point, with a search for lower states, in our DFT code (64 atoms): 14 s on one H200.", "HSE06 relaxation, with a search for lower states, in our DFT code (64 atoms): 10 s on one H200.", "HSE06 band edges of the host in our DFT code, 2 runs (16 atoms): 21 to 22 s each on 16 vCPUs (AMD EPYC).", "HSE06 relaxation of the host's own cell in our DFT code (16 atoms): 82 s on 8 vCPUs (Intel Xeon).", "HSE06 relaxation, with a search for lower states, in our DFT code, 4 runs (64 atoms): 104 to 821 s each on 8 vCPUs (AMD EPYC, Intel Xeon).", "DD-RSH-CAM single point, with a search for lower states, in our DFT code (64 atoms): 20 s on one H200.", "DD-RSH-CAM relaxation, with a search for lower states, in our DFT code (64 atoms): 18 s on one H200.", "DD-RSH-CAM band edges of the host in our DFT code, 2 runs (16 atoms): 29 to 63 s each on 16 vCPUs (AMD EPYC).", "DD-RSH-CAM relaxation of the host's own cell in our DFT code (16 atoms): 123 s on 8 vCPUs (Intel Xeon).", "DD-RSH-CAM relaxation, with a search for lower states, in our DFT code, 4 runs (64 atoms): 210 to 580 s each on 8 vCPUs (AMD EPYC, Intel Xeon).", "HSE06 single point, with a search for lower states, in our DFT code (64 atoms): 70 s on 8 vCPUs (AMD EPYC).", "DD-RSH-CAM single point, with a search for lower states, in our DFT code (64 atoms): 106 s on 8 vCPUs (AMD EPYC).", "HSE06 single point of a reference in our DFT code, 2 runs (2 atoms): 6 to 10 s each on 8 vCPUs (AMD EPYC).", "r²SCAN single point, with a search for lower states, in our DFT code, 3 runs (64 atoms): 30 to 31 s each on 8 vCPUs (AMD EPYC).", "r²SCAN single point of a reference in our DFT code, 2 runs (2 atoms): 3 to 9 s each on 8 vCPUs (AMD EPYC)."]}